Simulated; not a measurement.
{"film": "amorphous In–W oxide (In:W = 14:1)", "defect": "one added H", "series": "Added H atoms in amorphous In–W oxide (In:W = 14:1), from site to site", "method": "Plane-wave PAW DFT in our DFT code, at the one k-point (¼, ¼, ¼) and at the film's own fixed lattice. r²SCAN found the structures, with the middle of a smooth cutoff at 330 eV in the searches and then at 540 eV. HSE06, DD-PBE0 and HISS are single points at those structures, at 510 eV. DD-PBE0 has 1/ε∞ = 0.24 of exact exchange, by the film's calculated ε∞, and HISS is a double range-separated hybrid. An even number of electrons was relaxed without spin, and then tested for a lower magnetic state in r²SCAN, but in the hybrids' single points only at saddles with a narrow gap, and where W has about a fifth or more of r²SCAN's highest filled level. \"HSE06, relaxed\" is no single point, but has each structure converged again in HSE06. At each charge DFT relaxed starting structures about the site, and for a full shell that stayed there a learned potential proposed more. The lowest form at the site was taken, which needn't be the lowest in the cell. Where hops were searched, it then settled, step by step, into any lower minimum that it reaches with its electrons kept, either over less than 0.2 eV or, if that minimum is no hop away, by a way no higher than its lowest hop. Values are for the settled form unless they say otherwise. No search was made for single electrons on one or two W ions, which r²SCAN may not hold. H was searched throughout one sphere, of radius 3.5 Å about an O, so its forms lie at different places. At +1 it's a hydroxyl. At −1 it was searched as H⁻ on metal, and separately as a hydroxyl beside two electrons that metals trap within 4.2 Å of the H, and a level takes the lower of those in each method unless it says otherwise. That second search mostly began by drawing two metals together as the O between them made way, or by making room for a lone pair on any Sn, Sb or Ge. It had no learned potential, hops or settling, so how fast its form arises is unknown, and charge 0 wasn't started from it. A hop moves an O or H by over 1.5 Å to another site, or changes what an H is bonded to. It keeps any trapped electrons at every minimum and saddle on its way, and in r²SCAN has a barrier back of at least 0.15 eV. Its barrier is r²SCAN's highest saddle over the start, with no zero-point energy or correction for images. Where it has several, those within 0.1 eV of that one were tested too, and some lower ones, as where its prefactor is large. Its rate adds the waiting time over any of them that lengthens the wait by a quarter or more in some method. An untested one may still be the slowest. A rate is along that one way, and counts no time in any minimum but the start. A hop's end may fall further. A single hop may be undone, so these aren't the activation energies of diffusion. Climbing-image nudged elastic bands (NEBs) ran towards the likeliest neighbouring minima. A saddle was sought at each hump, and any that converged was relaxed down both sides, until saddles, or NEBs with no hump, joined the two ends, or a few rounds had run. The lowest hops found are given, with each sort of end in turn. Rates are from harmonic transition-state theory with quantum modes and no thermal expansion, times Skodje and Truhlar's tunnelling factor for a parabolic barrier. A prefactor is one saddle's rate divided by exp(−barrier/kT), so it includes the zero-point energy, which the barrier leaves out. Every method's rate has r²SCAN's prefactor, in which any other mode within 15 cm⁻¹ of zero counts as 15. The modes are the whole cell's, at the lower cutoff. Structures and charges are r²SCAN's. A metal counts as bonded to O and to H within 2.65 and 2.45 Å for In and 2.55 and 2.25 Å for W. A bond to O is broken or made if it passes that by 0.15 Å on both sides. Coordinates are in Å from the O, the vacant site, the H or the middle of two H.", "film's_making": "The film is modelled by 6 cubic and periodic cells of 156 atoms, with no surface and no hydrogen of their own. They're fully oxidised (In at +3, W at +6), so no cation dopes them, and they have no carriers. A learned potential cooled each from a melt, at 30 K/ps from 1,900 to 700 K, at no pressure. Its cations began mixed at random, and cells so small can't show whether they would separate. 1 more of this film's cells was dropped for beginning to crystallise. r²SCAN relaxed the cells to zero pressure, though a cube keeps a shear stress, mostly of 1 to 2 GPa, and aged them: it put a vacancy (neutral, and +2) or a proton at each O, or a hydride beside each metal atom, relaxed, undid that and relaxed again, and kept forms that were over 0.04 eV lower with no O–O or metal–metal bond. A wider search can still find lower ones. A sputtered or ALD film isn't made so, and its structure may differ.", "known_errors": "A random sample of defects was repeated, across some tens of amorphous oxides of In or Sn with various other cations. At the same structures, 55 r²SCAN barriers differed in VASP by 0.04 eV (root mean square; 5% of their mean). Against the RPA at the same structures, 227 barriers differed by 14% of their mean in r²SCAN, 8% in HSE06, 7% in DD-PBE0 and 18% in HISS (root mean squares). On average r²SCAN's were 7% lower, and HISS's 7% higher. The following tests are of the same methods in amorphous In–Ga–Zn oxides, and not in this film. At 34 sites r²SCAN's search was repeated with twice the effort and another seed. Of their 50 lowest barriers, 37 stayed within 0.05 eV. The rest moved by a median of 24%, and three several-fold, mostly as the defect began in another form. At the full cutoff and with opposite finite differences, 12 hops' r²SCAN prefactors moved by 0.08 of a decade (root mean square; 20%), but the harmonic approximation itself wasn't tested. Converged again in cells eight times as large, in r²SCAN at the lower cutoff, 61 barriers moved by 0.10 eV (root mean square; 12% of their mean), and most where the defect rearranges the film widely. Nine more had saddles whose filled level lay over r²SCAN's conduction edge or within 0.3 eV of it, and at least four of those ionised. Even with their electrons kept at the defect, the nine fell by 25% on average (17% in HSE06 at those structures), and two by over 75%. ", "lab_check": "Nothing that this method gives for defects in this film has been checked against measurements. Against six measured amorphous oxides with Sn or Mg, HSE06's gaps were on average 31% too narrow, and HISS's and DD-PBE0's 12 and 15% off (root mean squares). What follows is of the same method in oxides of In, Ga and Zn alone. We found no measurement of single hops in a film, or of H⁻'s, so only H⁺'s long-range diffusion was tested. For H⁺ in crystalline In₂O₃, HSE06's diffusivity at 450 °C was 6 times the measured one, within our bar of 30 times, but its activation energy was 44% (0.21 eV) too high, which misses our bar of 25%. In amorphous InGaZnO₄, HSE06's diffusivity (a geometric mean of eight cells) was off from four measured ones by a factor of 12 (from the logarithms' root mean square), within the bar of 30, being about 12 times too low at 100 °C and 19 times too high at 400. Its activation energy was 54% (0.44 eV) over the slope through those four, which misses the bar of 25%, and the other methods' were 46 to 68% over. The search was widened after the first comparison, in which HSE06 had a factor of 14 and 61%. The four are from one study, by way of a later paper's figure, of films rich in H whose ratio we took to be 1:1:1, and don't lie on one line: deuterium's slope up to 200 °C is 0.89 eV, and H's from 300 °C is 1.29. In crystalline ZnO, where we set no bar as measured slopes disagree, HSE06's diffusivity at 300 °C was about 85 times two measured ones, which traps may lower. Models of films' anneals and transistors' drift that were built on like calculations have missed their tests against measurements.", "cell": {"atoms": "In56 W4 O96", "side_Å": 12.7, "film's_density_g/cm³": 7.04}, "site": "cell 4, site 154, an O that was chosen at random, apart from its cell's others", "charges": [{"charge": "+1", "start": {"hydrogen_is": "a hydroxyl", "hydrogen": [{"nearest_O_Å": 1.004, "next_O_Å": 1.53, "between_those_O_Å": 2.52, "nearest_O's_metals": "In at 2.23 Å (6 O), W at 2.24 Å (6 O), In at 2.30 Å (6 O)", "Bader_charge_e": 0.6}]}, "search": "15 relaxations at neighbouring places, 37 NEBs and 46 saddles", "hops": [{"hop": "the proton moves to another O", "saddles_on_the_way": 2, "H_moves_Å": [2.42], "film's_change": {"furthest_move": "O by 0.32 Å"}, "saddle": {"its_unstable_mode_moves_most": "H", "hydrogen": [{"nearest_O_Å": 1.187, "next_O_Å": 1.26, "between_those_O_Å": 2.45, "nearest_O's_metals": "In at 2.16 Å (6 O), In at 2.16 Å (5 O), In at 2.21 Å (5 O)", "Bader_charge_e": 0.61}], "atoms_within_3.5_Å_of_the_moving_H_xyz": "H 0.00 0.00 0.00; O 0.59 -0.90 -0.50; O -0.60 0.86 0.70; O 1.86 1.56 0.14; In 0.61 -1.92 1.45; In -2.42 -0.27 0.84; W 0.32 2.58 0.10; O -1.37 -2.12 0.89; O -2.23 -0.67 -1.44; In 2.54 -0.12 -1.02; O -0.28 2.26 -1.59; In -0.51 -2.14 -1.89; O 0.64 -0.47 2.92; In 2.11 0.93 2.38; O 3.00 -0.65 1.34; In -1.66 0.83 -2.80", "imaginary_wavenumber_cm⁻¹": 832}, "end": {"hydrogen_is": "a hydroxyl", "hydrogen": [{"nearest_O_Å": 0.971, "next_O_Å": 2.34, "between_those_O_Å": 3.14, "nearest_O's_metals": "In at 2.20 Å (5 O), In at 2.21 Å (6 O), In at 2.27 Å (5 O)", "Bader_charge_e": 0.58}]}, "end_over_the_start_eV": {"r²SCAN": 0.16, "HSE06": 0.18, "DD-PBE0": 0.18, "HISS": 0.15, "HSE06, relaxed": 0.16}, "barrier_eV": {"r²SCAN": 0.42, "HSE06": 0.45, "DD-PBE0": 0.45, "HISS": 0.47, "HSE06, relaxed": 0.44}, "barrier's_range_across_methods": {"eV": 0.05, "percent_of_their_mean": 11}, "zero-point_change_eV": -0.13, "other_saddles_that_slow_it": [{"over_r²SCAN's_highest_eV": {"r²SCAN": -0.14, "HSE06": -0.15, "DD-PBE0": -0.15, "HISS": -0.17}, "imaginary_wavenumber_cm⁻¹": 220, "zero-point_change_eV": -0.02, "prefactor_THz": {"100 °C": 12.0, "250 °C": 13.0, "400 °C": 14.0}}], "rates": {"100 °C": {"prefactor_THz": 1200.0, "log10_of_the_rate_per_second": {"r²SCAN": 9.1, "HSE06": 8.7, "DD-PBE0": 8.8, "HISS": 8.6, "HSE06, relaxed": 8.9}, "range_in_decades": 0.5, "H's_rate_over_D's": 2.3}, "250 °C": {"prefactor_THz": 400.0, "log10_of_the_rate_per_second": {"r²SCAN": 10.2, "HSE06": 10.0, "DD-PBE0": 10.0, "HISS": 9.8, "HSE06, relaxed": 10.1}, "range_in_decades": 0.3, "H's_rate_over_D's": 1.7}, "400 °C": {"prefactor_THz": 230.0, "log10_of_the_rate_per_second": {"r²SCAN": 10.8, "HSE06": 10.7, "DD-PBE0": 10.7, "HISS": 10.6, "HSE06, relaxed": 10.7}, "range_in_decades": 0.3, "H's_rate_over_D's": 1.5}}, "notes": ["Its rates, and H's over D's (in r²SCAN), count the other saddle given too, while the barrier and the prefactor beside them are those of r²SCAN's highest alone. A height over it is from single points at both saddles, as the search left them, with spin tested only at a narrow gap. Relaxed HSE06 takes HSE06's."]}, {"hop": "the proton moves to another O", "saddles_on_the_way": 2, "at_the_highest": "H turns on its O", "H_moves_Å": [4.01], "film's_change": {"furthest_move": "In by 0.49 Å", "bonds_broken": "2 In–O", "bonds_made": "3 In–O"}, "saddle": {"its_unstable_mode_moves_most": "H", "hydrogen": [{"nearest_O_Å": 0.963, "next_O_Å": 2.38, "between_those_O_Å": 3.03, "nearest_O's_metals": "W at 2.19 Å (6 O), In at 2.20 Å (6 O)", "Bader_charge_e": 0.51}], "atoms_within_3.5_Å_of_the_moving_H_xyz": "H 0.00 0.00 0.00; O 0.38 -0.17 -0.87; In -1.36 -1.51 -1.11; In 0.36 1.81 1.40; O -1.40 -1.51 1.19; O -1.68 1.35 1.32; O 0.07 2.46 -0.80; O 1.82 -1.54 1.08; W 1.50 1.51 -1.69; O 2.16 1.64 0.42; O -2.47 0.18 -1.27; In 0.47 -1.40 2.59; In 3.30 -0.15 0.58; O 2.92 0.35 -1.61; O -0.18 -3.25 -0.95; O 0.85 0.79 3.23; In 1.82 -2.85 -0.56", "imaginary_wavenumber_cm⁻¹": 462}, "end": {"hydrogen_is": "a hydroxyl", "hydrogen": [{"nearest_O_Å": 1.031, "next_O_Å": 1.57, "between_those_O_Å": 2.59, "nearest_O's_metals": "In at 2.15 Å (5 O), In at 2.18 Å (6 O), In at 2.26 Å (5 O)", "Bader_charge_e": 0.63}]}, "end_over_the_start_eV": {"r²SCAN": -0.09, "HSE06": -0.01, "DD-PBE0": -0.02, "HISS": 0.05, "HSE06, relaxed": -0.03}, "barrier_eV": {"r²SCAN": 0.88, "HSE06": 0.88, "DD-PBE0": 0.88, "HISS": 0.87, "HSE06, relaxed": 0.88}, "barrier's_range_across_methods": {"eV": 0.01, "percent_of_their_mean": 1}, "zero-point_change_eV": -0.03, "other_saddles_that_slow_it": [{"over_r²SCAN's_highest_eV": {"r²SCAN": -0.15, "HSE06": -0.07, "DD-PBE0": -0.07, "HISS": 0.03}, "imaginary_wavenumber_cm⁻¹": 925, "zero-point_change_eV": -0.14, "prefactor_THz": {"100 °C": 950.0, "250 °C": 270.0, "400 °C": 150.0}}], "rates": {"100 °C": {"prefactor_THz": 35.0, "log10_of_the_rate_per_second": {"r²SCAN": 1.7, "HSE06": 1.6, "DD-PBE0": 1.6, "HISS": 1.7, "HSE06, relaxed": 1.6}, "range_in_decades": 0.1, "H's_rate_over_D's": 1.3}, "250 °C": {"prefactor_THz": 37.0, "log10_of_the_rate_per_second": {"r²SCAN": 5.1, "HSE06": 5.0, "DD-PBE0": 5.0, "HISS": 5.1, "HSE06, relaxed": 5.1}, "range_in_decades": 0.0, "H's_rate_over_D's": 1.3}, "400 °C": {"prefactor_THz": 40.0, "log10_of_the_rate_per_second": {"r²SCAN": 7.0, "HSE06": 6.9, "DD-PBE0": 6.9, "HISS": 6.9, "HSE06, relaxed": 7.0}, "range_in_decades": 0.1, "H's_rate_over_D's": 1.3}}, "notes": ["Its rates, and H's over D's (in r²SCAN), count the other saddle given too, while the barrier and the prefactor beside them are those of r²SCAN's highest alone. A height over it is from single points at both saddles, as the search left them, with spin tested only at a narrow gap. Relaxed HSE06 takes HSE06's."]}, {"hop": "the proton moves to another O", "saddles_on_the_way": 2, "H_moves_Å": [3.59], "film's_change": {"furthest_move": "O by 0.73 Å", "move_over_0.5_Å": "1 O", "bonds_broken": "2 In–O", "bonds_made": "1 In–O"}, "saddle": {"its_unstable_mode_moves_most": "H", "hydrogen": [{"nearest_O_Å": 1.209, "next_O_Å": 1.24, "between_those_O_Å": 2.3, "nearest_O's_metals": "W at 2.13 Å (6 O), In at 2.15 Å (5 O), In at 2.38 Å (5 O)", "Bader_charge_e": 0.6}], "atoms_within_3.5_Å_of_the_moving_H_xyz": "H 0.00 0.00 0.00; O 0.30 1.11 -0.36; O 0.55 -1.06 0.33; W 2.05 -0.05 -0.70; In 0.72 -0.13 2.36; O -2.13 -1.32 -0.09; O 1.43 -0.59 -2.29; O -1.37 -0.17 2.43; O 2.54 0.24 1.38; In -0.80 -2.83 0.14; In -2.78 0.39 0.97; In -0.47 1.67 -2.53; In 0.34 3.13 0.40; O -1.28 -0.14 -3.01; O -2.70 1.84 -0.49; O 2.94 1.44 -1.03; O 0.38 1.83 2.89", "imaginary_wavenumber_cm⁻¹": 1224}, "end": {"hydrogen_is": "a hydroxyl", "hydrogen": [{"nearest_O_Å": 0.973, "next_O_Å": 2.25, "between_those_O_Å": 3.19, "nearest_O's_metals": "In at 2.20 Å (5 O), W at 2.22 Å (6 O), In at 2.40 Å (5 O)", "Bader_charge_e": 0.6}]}, "end_over_the_start_eV": {"r²SCAN": 0.31, "HSE06": 0.31, "DD-PBE0": 0.31, "HISS": 0.28, "HSE06, relaxed": 0.31}, "barrier_eV": {"r²SCAN": 0.96, "HSE06": 1.0, "DD-PBE0": 1.0, "HISS": 1.09, "HSE06, relaxed": 1.0}, "barrier's_range_across_methods": {"eV": 0.13, "percent_of_their_mean": 13}, "zero-point_change_eV": -0.13, "other_saddles_that_slow_it": [{"over_r²SCAN's_highest_eV": {"r²SCAN": -0.08, "HSE06": -0.12, "DD-PBE0": -0.12, "HISS": -0.21}, "imaginary_wavenumber_cm⁻¹": 462, "zero-point_change_eV": -0.03, "prefactor_THz": {"100 °C": 35.0, "250 °C": 37.0, "400 °C": 40.0}}], "rates": {"100 °C": {"prefactor_THz": 1100.0, "log10_of_the_rate_per_second": {"r²SCAN": 1.5, "HSE06": 1.3, "DD-PBE0": 1.2, "HISS": 0.4, "HSE06, relaxed": 1.2}, "range_in_decades": 1.1, "H's_rate_over_D's": 2.6}, "250 °C": {"prefactor_THz": 240.0, "log10_of_the_rate_per_second": {"r²SCAN": 4.8, "HSE06": 4.6, "DD-PBE0": 4.5, "HISS": 3.9, "HSE06, relaxed": 4.5}, "range_in_decades": 0.9, "H's_rate_over_D's": 2.1}, "400 °C": {"prefactor_THz": 120.0, "log10_of_the_rate_per_second": {"r²SCAN": 6.7, "HSE06": 6.4, "DD-PBE0": 6.4, "HISS": 5.9, "HSE06, relaxed": 6.4}, "range_in_decades": 0.7, "H's_rate_over_D's": 1.9}}, "notes": ["Its rates, and H's over D's (in r²SCAN), count the other saddle given too, while the barrier and the prefactor beside them are those of r²SCAN's highest alone. A height over it is from single points at both saddles, as the search left them, with spin tested only at a narrow gap. Relaxed HSE06 takes HSE06's."]}]}, {"charge": "−1", "start": {"hydrogen_is": "H on metal", "hydrogen": [{"nearest_O_Å": 2.292, "its_metals": "In at 1.79 Å (4 O), In at 1.91 Å (5 O)", "Bader_charge_e": -0.41}]}, "search": "40 relaxations at neighbouring places, 15 NEBs and 23 saddles", "ionising": "It can give electrons to the conduction band, as it becomes a hydroxyl. In r²SCAN the lowest such way found has its top 0.89 eV over the start. That is only an upper bound, and has no rate, since the band lies well over its true edge at this k-point.", "hops": [{"hop": "H moves among the metals", "saddles_on_the_way": 2, "H_moves_Å": [1.93], "film's_change": {"furthest_move": "O by 1.13 Å", "move_over_0.5_Å": "3 O and 1 In", "bonds_broken": "4 In–O", "bonds_made": "7 In–O"}, "saddle": {"its_unstable_mode_moves_most": "H", "hydrogen": [{"nearest_O_Å": 2.358, "its_metals": "In at 1.87 Å (5 O), In at 2.31 Å (5 O), In at 2.40 Å (6 O)", "Bader_charge_e": -0.42}], "atoms_within_3.5_Å_of_the_moving_H_xyz": "H 0.00 0.00 0.00; In 1.52 0.50 0.96; In 1.03 -0.59 -1.98; O 1.62 1.29 -1.13; In -0.41 2.11 -1.07; O 0.50 -1.28 2.02; O -1.73 -1.73 0.01; O -2.30 0.89 -0.48; O -0.33 2.56 1.09; O 1.06 -2.49 -1.07; O -0.56 0.73 -2.78; In -1.18 1.33 2.55; O -2.38 -0.32 2.09; W -3.19 -0.60 -0.04; O 2.99 -1.01 0.82; In 1.46 -2.90 1.09; In -1.47 -2.26 2.17", "imaginary_wavenumber_cm⁻¹": 128}, "end": {"hydrogen_is": "H on metal", "hydrogen": [{"nearest_O_Å": 2.344, "its_metals": "In at 1.82 Å (5 O), In at 2.20 Å (6 O)", "Bader_charge_e": -0.4}]}, "end_over_the_start_eV": {"r²SCAN": 0.1, "HSE06": 0.23, "DD-PBE0": 0.22, "HISS": 0.37, "HSE06, relaxed": 0.25}, "barrier_eV": {"r²SCAN": 0.39, "HSE06": 0.52, "DD-PBE0": 0.51, "HISS": 0.73, "HSE06, relaxed": 0.51}, "barrier's_range_across_methods": {"eV": 0.34, "percent_of_their_mean": 64}, "zero-point_change_eV": -0.1, "rates": {"100 °C": {"prefactor_THz": 500.0, "log10_of_the_rate_per_second": {"r²SCAN": 9.5, "HSE06": 7.6, "DD-PBE0": 7.8, "HISS": 4.9, "HSE06, relaxed": 7.8}, "range_in_decades": 4.6, "H's_rate_over_D's": 1.4}, "250 °C": {"prefactor_THz": 310.0, "log10_of_the_rate_per_second": {"r²SCAN": 10.8, "HSE06": 9.5, "DD-PBE0": 9.6, "HISS": 7.5, "HSE06, relaxed": 9.6}, "range_in_decades": 3.3, "H's_rate_over_D's": 1.3}, "400 °C": {"prefactor_THz": 250.0, "log10_of_the_rate_per_second": {"r²SCAN": 11.5, "HSE06": 10.5, "DD-PBE0": 10.6, "HISS": 9.0, "HSE06, relaxed": 10.6}, "range_in_decades": 2.5, "H's_rate_over_D's": 1.2}}}, {"hop": "from H on metal to a hydroxyl", "saddles_on_the_way": 1, "H_moves_Å": [1.88], "film's_change": {"furthest_move": "O by 0.53 Å", "move_over_0.5_Å": "1 O", "bonds_broken": "2 In–O", "bonds_made": "1 In–O"}, "saddle": {"its_unstable_mode_moves_most": "H", "hydrogen": [{"nearest_O_Å": 1.577, "its_metals": "In at 1.72 Å (3 O), In at 2.22 Å (5 O)", "Bader_charge_e": -0.13}], "atoms_within_3.5_Å_of_the_moving_H_xyz": "H 0.00 0.00 0.00; O -0.29 1.26 -0.90; In -1.23 -0.63 1.03; In 1.72 -1.34 -0.39; O 2.59 0.69 -0.01; O 1.71 -1.11 1.77; O 1.20 -0.88 -2.32; In -0.54 0.27 -2.74; In 1.46 2.41 -0.67; O -2.83 0.90 0.55; In -1.76 2.63 -0.12; O 0.63 -3.09 0.31; O -2.27 -0.92 -2.04; O -2.40 -2.24 0.46; O 0.18 3.26 0.85", "imaginary_wavenumber_cm⁻¹": 791}, "end": {"hydrogen_is": "a hydroxyl", "hydrogen": [{"nearest_O_Å": 0.989, "next_O_Å": 2.74, "between_those_O_Å": 3.05, "nearest_O's_metals": "In at 2.17 Å (5 O), In at 2.18 Å (5 O), In at 2.27 Å (6 O)", "Bader_charge_e": 0.46}], "trapped_electrons": {"of_the_highest_filled_level": "In with 3 O has 26% (and gains 0.87 e)"}}, "end_over_the_start_eV": {"r²SCAN": -0.11, "HSE06": -0.26, "DD-PBE0": -0.25, "HISS": -0.26, "HSE06, relaxed": -0.24}, "barrier_eV": {"r²SCAN": 0.72, "HSE06": 0.67, "DD-PBE0": 0.68, "HISS": 0.7, "HSE06, relaxed": 0.69}, "barrier's_range_across_methods": {"eV": 0.05, "percent_of_their_mean": 7}, "zero-point_change_eV": -0.06, "rates": {"100 °C": {"prefactor_THz": 150.0, "log10_of_the_rate_per_second": {"r²SCAN": 4.5, "HSE06": 5.1, "DD-PBE0": 5.0, "HISS": 4.7, "HSE06, relaxed": 4.9}, "range_in_decades": 0.6, "H's_rate_over_D's": 2.3}, "250 °C": {"prefactor_THz": 94.0, "log10_of_the_rate_per_second": {"r²SCAN": 7.1, "HSE06": 7.5, "DD-PBE0": 7.5, "HISS": 7.3, "HSE06, relaxed": 7.4}, "range_in_decades": 0.4, "H's_rate_over_D's": 1.8}, "400 °C": {"prefactor_THz": 78.0, "log10_of_the_rate_per_second": {"r²SCAN": 8.5, "HSE06": 8.9, "DD-PBE0": 8.8, "HISS": 8.7, "HSE06, relaxed": 8.8}, "range_in_decades": 0.3, "H's_rate_over_D's": 1.6}}, "notes": ["At the end, in r²SCAN, the highest filled level lies over the conduction edge or within 0.3 eV of it, so in a larger cell the band may take its electrons."]}]}], "note_on_the_runs": "A run of rough relaxations has up to four, with the time of all and the steps of the longest.", "run_times": ["rough r²SCAN relaxations of a search, in our DFT code, 15 runs (157 atoms): 180 to 1,403 s each on 4 vCPUs (AMD EPYC, Intel Xeon).", "rough r²SCAN bands, with their saddles and descents, in our DFT code, 52 runs (157 atoms): 278 to 13,498 s each on 4 vCPUs (AMD EPYC, Intel Xeon).", "r²SCAN saddle search and single point, in our DFT code, 6 runs (157 atoms): 328 to 752 s each on 8 vCPUs (AMD EPYC, Intel Xeon).", "single points in HSE06, DD-PBE0, HISS, with the search for lower states, in our DFT code, 10 runs (157 atoms): 43 to 68 s each on one H100.", "HSE06 saddle search and single point, in our DFT code, 5 runs (157 atoms): 30 to 43 s each on one H100.", "r²SCAN relaxation and single point, in our DFT code, 5 runs (157 atoms): 295 to 874 s each on 8 vCPUs (AMD EPYC, Intel Xeon).", "HSE06 relaxation and single point, in our DFT code, 5 runs (157 atoms): 22 to 26 s each on one H100.", "the whole cell's rough r²SCAN force constants, by finite differences, in our DFT code, 9 runs (157 atoms): 167 to 224 s each on one H100.", "single points in r²SCAN, HSE06, DD-PBE0, HISS, with the search for lower states, in our DFT code, 5 runs (157 atoms): 44 to 68 s each on one H100."]}